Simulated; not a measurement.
{"formula": "ZnBr2", "space_group": "I4_1/acd", "property": "relaxed structure and ground state", "method": {"name": "r²SCAN", "program": "VASP 6.6.1", "in_general": "The crystal is relaxed with density functional theory in VASP, a plane-wave PAW code, using r²SCAN, a meta-GGA functional, with spin. DFT starts from a learned potential's guess (PET-MAD or PET-OMat) where that lies near the starting structure, and from the starting structure too where the guess goes far. A few collinear magnetic orders are tried wherever a moment survives, and the relaxation keeps the starting symmetry unless such an order lowers it. All this is at 0 K, for perfectly ordered crystals, without zero-point energy, spin–orbit coupling, a Hubbard U or long-range dispersion forces. VASP gives the energies, forces and stresses, and our own optimiser moves the atoms and the cell, with the stress corrected for the finite cutoff."}, "values": {"volume_Å3_per_atom": 31.28, "density_g_per_cm3": 3.98, "formation_energy_eV_per_atom": -1.046, "cohesive_energy_eV_per_atom": 2.41, "band_gap_eV": 3.96, "least_direct_gap_eV": 3.96, "magnetic_order": "none"}, "structure": {"origin_choice": 2, "cell": {"a": 11.809, "c": 21.537}, "sites": [["Zn", "32g", 0.104, 0.1249, 0.3118], ["Br", "16d", 0, 0.25, 0.0064], ["Br", "16e", 0.2216, 0, 0.25], ["Br", "32g", 0.02, 0.0114, 0.8756]], "relaxed_in": "r²SCAN", "starting_structure": "a measured one from the Crystallography Open Database", "before_relaxation": {"space_group": "I4_1/acd", "origin_choice": 2, "cell": {"a": 11.389, "c": 21.773}, "sites": [["Zn", "32g", 0.1112, 0.1243, 0.3123], ["Br", "16d", 0, 0.25, 0.0043], ["Br", "16e", 0.2366, 0, 0.25], ["Br", "32g", 0.0135, 0.0028, 0.8754]]}}, "measured": ["Measured at an unlisted temperature: a = 11.389 Å and c = 21.773 Å (Zeitschrift für Kristallographie 166, 189, 1984; COD 8104393). The relaxed volume is 6.3% larger. In the measured cell, the relaxed fractional coordinates put every atom within 0.18 Å of its measured place."], "notes_on_the_results": {"notes": ["Relaxed ZnBr₂: space group I4_1/acd, 48 atoms in the primitive cell, 31.28 Å³ per atom, 3.98 g/cm³", "Neighbours: Zn has 4 Br (1 at 2.41, 2 at 2.42 and 1 at 2.43 Å) [ZnBr₄ tetrahedron, angles 104 to 112°]. Br1 has 2 Zn at 2.42 Å (105° apart). Br2 has 2 Zn at 2.42 Å (110° apart). Br3 has 2 Zn at 2.41 and 2.43 Å (105° apart). The shortest Zn–Zn distance is 3.84 Å.", "DFT ends in this structure both from the starting structure and from a learned potential's guess.", "Formation energy: −1.046 eV per atom, from hcp Zn (space group P6_3/mmc) and solid Br₂ (space group Cmce).", "Cohesive energy: 2.41 eV per atom, from free atoms. The elements' own are Zn 1.46, Br 1.32. These all leave out spin–orbit coupling, which usually lowers a free atom's energy more than a bound one's, and so would probably lower the crystal's cohesive energy by up to about 0.10 eV per atom.", "Magnetism: no moments survive from a start with parallel spins.", "Band gap (r²SCAN): 3.96 eV, direct, at Γ."]}, "run_times": {"this_calculation": ["The learned potential PET-MAD, first guess at the structure, which DFT may not use (48 atoms): 23 s on 4 vCPUs (AMD EPYC).", "VASP, r²SCAN single point, 3 runs (48 atoms): from 11 min (16 k-points) to 15 min (9 k-points, spin-polarised, light settings) on 16 vCPUs, summing to 41 min.", "The learned potential PET-OMat, finite-difference Hessian to precondition DFT's relaxation, 2 runs (48 atoms): 11 to 13 s each on 4 vCPUs (AMD EPYC).", "VASP, r²SCAN relaxation, 2 runs (48 atoms): 35 min (9 k-points, 4 steps) and 39 min (4 k-points, 6 steps) on 16 vCPUs.", "VASP, r²SCAN single point with band energies (48 atoms, 2×2×2 k-mesh, bands at 23 k-points): 33 min on 16 vCPUs (AMD EPYC).", "Together these used 40 vCPU-hours."]}}